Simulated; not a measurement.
{"material": "HfB₂ on Si(001)", "family": "metallic compounds on silicon and germanium", "design": {"semiconductor": "Si", "face": "(001)", "contact": "HfB2"}, "name": "HfB₂ on Si(001)", "semiconductor": "Si", "semiconductor_face": "(001)", "contact": "HfB2", "contact_structure": "AlB₂ type", "contact_space_group": "P6/mmm", "spin": "none, so any magnetic order is left out", "terminating_element": null, "segregated_element": null, "method": "Periodic cells of alternating semiconductor and contact, each with two interfaces and its own orientation of the contact, which takes the strain. The learned potential PET-MAD chose each cell's endings and arrangement. Our DFT code then relaxed all but the semiconductor's middle in r²SCAN (PAW, 480 eV). A barrier joins r²SCAN's Fermi level to the bulk's HSE06 band edges through the electrostatic potential in that middle, with spin–orbit coupling in the valence edge. It and the interface energy are means of the cell's two interfaces. The interface energy is against the bulk semiconductor and the strained contact, whose strain energy is the learned potential's, at the chemical potentials given, and against the pure element for any added atoms. A relaxation has settled once its forces are under 0.12 eV/Å and the next step promises under 0.03 eV, or once they are under 0.35 eV/Å and two steps have gained under 0.03 eV.", "check_against_measurements": {"summary": "This method failed its comparison with measurements on such contacts. Against published barriers of 12 compound contacts on Si and Ge, half of them sputtered nitrides and most with one reading, it was 0.30 eV off (root mean square). The difference between two contacts was 0.36 eV off, which is worse than the 0.26 eV of predicting none, and had the right sign in only 7 of 18 pairs that differ by 0.2 eV or more. Three of the nitrides, including the worst miss, had an amorphous layer at the interface, which the calculation lacks, but it fails without them too. SiGe and interface energies are unchecked. So these values are this method's, and aren't known to be a real contact's.", "properties": {}}, "notes": ["every interface is clean and at 0 K; the search lets the outer 3 to 4 Å of each crystal mix, which for a reactive metal can take up most or all of the contact, as that may be only 11 Å thick", "the search is short and can miss the lowest arrangement, and the barriers have no image lowering or band bending", "the k-mesh is shifted to leave out the zone's centre, so states at a band's very edge aren't sampled; a negative barrier means that the Fermi level lies in the band, and its size is rough", "VASP supplied the band edges' small steps from the k-mesh to the true extrema, and the spin–orbit shift"], "electron_barrier_eV": 0.43, "hole_barrier_eV": 0.69, "hse06_band_gap_eV": 1.12, "interface_energy_J_per_m2": 2.4, "values_are": "means over the cells", "cells_without_a_result": 0, "barrier_standard_error_eV": 0.1, "barrier_standard_error_is": "from the difference between a cell's two interfaces", "chemical_potentials_against_the_elements_eV": {"Si": 0.0, "Hf": -1.6, "B": -0.8}, "cells": [{"contact_face": "(0001)", "contact_strains_percent": [0.1, -3.6], "area_angstrom2": 74.0, "formula": "B72Hf46Si73", "electron_barrier_eV": 0.4, "hole_barrier_eV": 0.72, "interface_energy_J_per_m2": 2.42, "rough_electron_barriers_at_the_semiconductors_upper_and_lower_faces_from_the_field_in_its_middle_eV": [0.16, 0.64], "depth_of_the_deepest_atom_whose_bonding_differs_from_the_bulks_angstrom": 5.5, "k_mesh": [6, 2, 1], "largest_force_eV_per_angstrom": 0.106, "relaxation_settled": true, "thickest_mixed_layer_angstrom": 0.9, "contact_atoms": 118, "contact_atoms_over_3.6_angstrom_from_the_semiconductors": 99, "structure_from_the_learned_potential": {"lattice_angstrom": [[3.846, 3.846, 0.0], [-11.539, 7.693, 0.0], [-7.573, 1.823, 35.992]], "species": ["B", "B", "B", "B", "B", "B", "B", "B", "B", "B", "B", "B", "B", "B", "B", "B", "B", "B", "Hf", "Hf", "Hf", "Hf", "Hf", "Hf", "Hf", "Hf", "Hf", "Si", "Si", "Si", "Si", "Si", "Si", "Si", "Si", "Si", "Si", "Si", "Si", "Si", "Si", "Si", "Si", "Si", "Si", "Si", "Si", "Si", "Si", "Si", "Si", "Si", "Si", "Si", "Si", "Si", "Si", "Si", "Si", "Si", "Si", "Si", "Si", "Si", "Si", "Si", "Si", "Si", "Si", "Si", "Si", "Si", "Si", "Si", "Si", "Si", "Si", "Si", "Si", "Si", "Si", "Si", "Si", "Si", "Si", "Si", "Si", "Si", "Si", "Si", "Si", "Si", "Si", "Hf", "Si", "Si", "Si", "Si", "Si", "Si", "Si", "Hf", "Hf", "Hf", "Hf", "Hf", "Hf", "Hf", "Hf", "Hf", "B", "B", "B", "B", "B", "B", "B", "B", "B", "B", "B", "B", "B", "B", "B", "B", "B", "B", "Hf", "Hf", "Hf", "Hf", "Hf", "Hf", "Hf", "Hf", "Hf", "B", "B", "B", "B", "B", "B", "B", "B", "B", "B", "B", "B", "B", "B", "B", "B", "B", "B", "Hf", "Hf", "Hf", "Hf", "Hf", "Hf", "Hf", "Hf", "Hf", "B", "B", "B", "B", "B", "B", "B", "B", "B", "B", "B", "B", "B", "B", "B", "B", "B", "B", "Hf", "Hf", "Hf", "Hf", "Hf", "Hf", "Hf", "Hf", "Hf"], "cartesian_positions_angstrom": [[-2.324, 2.94, -12.655], [-1.032, 4.239, -12.654], [-5.279, 8.517, -12.656], [-6.569, 7.222, -12.654], [1.966, 5.077, -12.653], [-5.723, 10.232, -12.655], [0.69, 3.804, -12.653], [-8.295, 7.659, -12.652], [1.127, 2.091, -12.648], [-6.137, 5.521, -12.632], [-1.466, 5.941, -12.63], [-8.73, 9.368, -12.648], [-4.03, 3.375, -12.627], [-3.574, 8.085, -12.63], [-4.449, 5.088, -12.62], [-0.163, 0.802, -12.638], [-7.436, 10.66, -12.638], [-3.154, 6.375, -12.617], [-0.591, 2.51, -11.037], [-7.005, 8.953, -11.034], [-7.857, 5.958, -10.944], [0.251, 5.508, -10.929], [-2.739, 4.636, -10.92], [-4.862, 6.82, -10.911], [2.352, 3.378, -10.862], [-1.879, 7.664, -10.825], [-9.952, 8.084, -10.832], [-1.507, 5.799, -8.821], [-6.221, 5.728, -8.816], [0.72, 2.084, -8.833], [-8.286, 9.46, -8.843], [-5.674, 9.564, -8.786], [-1.898, 1.971, -8.781], [-9.632, 7.753, -7.588], [1.935, 3.8, -7.566], [-1.917, 7.692, -7.5], [-5.744, 7.618, -7.463], [-1.934, 3.916, -7.456], [3.849, 3.841, -6.141], [-3.831, 7.657, -6.115], [-7.706, 7.701, -6.137], [0.015, 3.851, -6.121], [-3.854, 3.88, -6.116], [0.0, 1.923, -4.76], [-7.693, 5.77, -4.76], [-7.693, 9.616, -4.76], [0.0, 5.77, -4.76], [-3.846, 5.77, -4.76], [-5.77, 9.616, -3.4], [-1.923, 5.77, -3.4], [-5.77, 5.77, -3.4], [1.923, 1.923, -3.4], [-1.923, 1.923, -3.4], [-9.616, 7.693, -2.04], [-1.923, 7.693, -2.04], [-5.77, 7.693, -2.04], [1.923, 3.846, -2.04], [-1.923, 3.846, -2.04], [-3.846, 7.693, -0.68], [0.0, 3.846, -0.68], [-3.846, 3.846, -0.68], [-7.693, 7.693, -0.68], [3.846, 3.846, -0.68], [-7.693, 5.77, 0.68], [0.0, 5.77, 0.68], [-3.846, 5.77, 0.68], [-7.693, 9.616, 0.68], [0.0, 1.923, 0.68], [-1.923, 5.77, 2.04], [1.923, 1.923, 2.04], [-1.923, 1.923, 2.04], [-5.77, 5.77, 2.04], [-5.77, 9.616, 2.04], [-1.923, 7.693, 3.4], [1.923, 3.846, 3.4], [-1.923, 3.846, 3.4], [-5.77, 7.693, 3.4], [-9.616, 7.693, 3.4], [0.0, 3.846, 4.76], [-7.693, 7.693, 4.76], [3.846, 3.846, 4.76], [-3.846, 3.846, 4.76], [-3.846, 7.693, 4.76], [-0.029, 5.796, 6.182], [-7.743, 9.635, 6.123], [0.049, 1.899, 6.153], [-3.833, 5.735, 6.131], [-7.639, 5.772, 6.033], [-5.692, 9.414, 7.36], [-5.779, 5.632, 7.452], [-1.892, 1.925, 7.505], [-1.993, 5.774, 7.631], [1.905, 1.871, 7.739], [-7.551, 11.365, 8.335], [-5.44, 7.457, 8.842], [-2.615, 7.737, 8.894], [-1.6, 3.776, 8.918], [-3.896, 4.339, 9.102], [1.4, 3.962, 9.003], [-8.887, 7.046, 9.107], [-7.386, 8.895, 9.148], [-9.473, 9.465, 10.949], [-2.2, 6.025, 11.048], [-5.201, 5.214, 11.153], [-0.904, 0.916, 11.146], [-4.301, 8.248, 11.116], [-3.031, 3.032, 11.193], [-7.283, 7.333, 11.197], [-0.069, 3.905, 11.174], [-6.483, 10.347, 11.233], [-3.886, 6.485, 12.838], [-4.765, 3.481, 12.848], [-8.192, 10.748, 12.863], [0.387, 2.199, 12.854], [-10.731, 8.207, 12.865], [1.664, 3.474, 12.855], [-2.614, 7.756, 12.85], [-9.028, 7.785, 12.867], [-3.472, 4.774, 12.859], [-7.76, 9.05, 12.875], [-1.776, 4.34, 12.863], [-0.494, 5.619, 12.862], [-6.029, 8.624, 12.882], [1.23, 5.178, 12.874], [-5.584, 6.926, 12.878], [-6.889, 5.625, 12.88], [-1.329, 2.625, 12.877], [-8.595, 6.065, 12.891], [-0.907, 0.922, 14.606], [-9.456, 9.476, 14.621], [-3.049, 3.061, 14.6], [-0.053, 3.913, 14.606], [-5.176, 5.198, 14.599], [-2.191, 6.054, 14.6], [-7.316, 7.344, 14.616], [-4.32, 8.191, 14.61], [-6.464, 10.335, 14.612], [-8.173, 10.755, 16.361], [-9.027, 7.763, 16.362], [1.229, 5.197, 16.356], [0.373, 2.206, 16.359], [-4.753, 3.487, 16.355], [-1.762, 4.341, 16.354], [-6.888, 5.626, 16.357], [-3.898, 6.479, 16.356], [-6.034, 8.619, 16.36], [-10.734, 8.193, 16.362], [-7.74, 9.049, 16.362], [-1.332, 2.636, 16.356], [1.66, 3.493, 16.36], [-3.467, 4.772, 16.355], [-0.476, 5.626, 16.354], [-5.603, 6.911, 16.358], [-2.61, 7.766, 16.356], [-8.595, 6.057, 16.36], [-0.905, 0.928, 18.111], [-9.453, 9.476, 18.11], [-3.041, 3.064, 18.107], [-0.05, 3.919, 18.109], [-5.179, 5.201, 18.108], [-2.186, 6.055, 18.107], [-7.316, 7.339, 18.11], [-4.324, 8.194, 18.107], [-6.462, 10.331, 18.111], [-8.171, 10.755, 19.864], [-9.028, 7.763, 19.864], [1.235, 5.2, 19.861], [0.378, 2.208, 19.864], [-4.751, 3.489, 19.855], [-1.758, 4.344, 19.858], [-6.891, 5.627, 19.859], [-3.898, 6.482, 19.855], [-6.035, 8.619, 19.862], [-10.731, 8.195, 19.865], [-7.741, 9.049, 19.864], [-1.328, 2.638, 19.862], [1.664, 3.493, 19.864], [-3.465, 4.775, 19.856], [-0.472, 5.63, 19.858], [-5.605, 6.913, 19.859], [-2.612, 7.767, 19.856], [-8.598, 6.056, 19.863], [-0.897, 0.928, 21.625], [-9.452, 9.477, 21.623], [-3.04, 3.071, 21.614], [-0.042, 3.922, 21.613], [-5.178, 5.202, 21.607], [-2.186, 6.059, 21.603], [-7.322, 7.339, 21.614], [-4.324, 8.189, 21.614], [-6.467, 10.333, 21.626]]}, "structure_relaxed_in_r2scan": {"lattice_angstrom": [[3.846, 3.846, 0.0], [-11.539, 7.693, 0.0], [-7.556, 1.856, 36.071]], "species": ["B", "B", "B", "B", "B", "B", "B", "B", "B", "B", "B", "B", "B", "B", "B", "B", "B", "B", "Hf", "Hf", "Hf", "Hf", "Hf", "Hf", "Hf", "Hf", "Hf", "Si", "Si", "Si", "Si", "Si", "Si", "Si", "Si", "Si", "Si", "Si", "Si", "Si", "Si", "Si", "Si", "Si", "Si", "Si", "Si", "Si", "Si", "Si", "Si", "Si", "Si", "Si", "Si", "Si", "Si", "Si", "Si", "Si", "Si", "Si", "Si", "Si", "Si", "Si", "Si", "Si", "Si", "Si", "Si", "Si", "Si", "Si", "Si", "Si", "Si", "Si", "Si", "Si", "Si", "Si", "Si", "Si", "Si", "Si", "Si", "Si", "Si", "Si", "Si", "Si", "Si", "Hf", "Si", "Si", "Si", "Si", "Si", "Si", "Si", "Hf", "Hf", "Hf", "Hf", "Hf", "Hf", "Hf", "Hf", "Hf", "B", "B", "B", "B", "B", "B", "B", "B", "B", "B", "B", "B", "B", "B", "B", "B", "B", "B", "Hf", "Hf", "Hf", "Hf", "Hf", "Hf", "Hf", "Hf", "Hf", "B", "B", "B", "B", "B", "B", "B", "B", "B", "B", "B", "B", "B", "B", "B", "B", "B", "B", "Hf", "Hf", "Hf", "Hf", "Hf", "Hf", "Hf", "Hf", "Hf", "B", "B", "B", "B", "B", "B", "B", "B", "B", "B", "B", "B", "B", "B", "B", "B", "B", "B", "Hf", "Hf", "Hf", "Hf", "Hf", "Hf", "Hf", "Hf", "Hf"], "cartesian_positions_angstrom": [[-2.334, 2.931, -12.673], [-1.045, 4.22, -12.671], [-5.295, 8.489, -12.673], [-6.58, 7.208, -12.673], [1.962, 5.067, -12.669], [-5.744, 10.202, -12.666], [0.682, 3.787, -12.671], [-8.307, 7.641, -12.662], [1.116, 2.074, -12.659], [-6.143, 5.498, -12.661], [-1.477, 5.926, -12.653], [-8.733, 9.346, -12.653], [-4.041, 3.362, -12.648], [-3.585, 8.057, -12.658], [-4.451, 5.071, -12.646], [-0.171, 0.787, -12.651], [-7.448, 10.631, -12.645], [-3.171, 6.353, -12.644], [-0.606, 2.501, -11.034], [-7.01, 8.92, -10.987], [-7.859, 5.929, -11.025], [0.238, 5.489, -10.981], [-2.745, 4.642, -10.921], [-4.883, 6.779, -10.92], [2.344, 3.367, -10.867], [-1.897, 7.642, -10.861], [-9.972, 8.054, -10.829], [-1.439, 5.793, -8.816], [-6.353, 5.736, -8.813], [0.656, 2.01, -8.817], [-8.315, 9.551, -8.781], [-5.403, 9.619, -8.775], [-2.042, 1.955, -8.778], [-9.646, 7.806, -7.565], [1.955, 3.752, -7.559], [-1.933, 7.692, -7.511], [-5.754, 7.654, -7.486], [-1.943, 3.905, -7.448], [3.849, 3.842, -6.126], [-3.836, 7.648, -6.115], [-7.703, 7.711, -6.135], [0.014, 3.839, -6.127], [-3.875, 3.888, -6.113], [0.0, 1.923, -4.76], [-7.693, 5.77, -4.76], [-7.693, 9.616, -4.76], [0.0, 5.77, -4.76], [-3.846, 5.77, -4.76], [-5.77, 9.616, -3.4], [-1.923, 5.77, -3.4], [-5.77, 5.77, -3.4], [1.923, 1.923, -3.4], [-1.923, 1.923, -3.4], [-9.616, 7.693, -2.04], [-1.923, 7.693, -2.04], [-5.77, 7.693, -2.04], [1.923, 3.846, -2.04], [-1.923, 3.846, -2.04], [-3.846, 7.693, -0.68], [0.0, 3.846, -0.68], [-3.846, 3.846, -0.68], [-7.693, 7.693, -0.68], [3.846, 3.846, -0.68], [-7.693, 5.77, 0.68], [0.0, 5.77, 0.68], [-3.846, 5.77, 0.68], [-7.693, 9.616, 0.68], [0.0, 1.923, 0.68], [-1.923, 5.77, 2.04], [1.923, 1.923, 2.04], [-1.923, 1.923, 2.04], [-5.77, 5.77, 2.04], [-5.77, 9.616, 2.04], [-1.923, 7.693, 3.4], [1.923, 3.846, 3.4], [-1.923, 3.846, 3.4], [-5.77, 7.693, 3.4], [-9.616, 7.693, 3.4], [0.0, 3.846, 4.76], [-7.693, 7.693, 4.76], [3.846, 3.846, 4.76], [-3.846, 3.846, 4.76], [-3.846, 7.693, 4.76], [-0.04, 5.795, 6.211], [-7.736, 9.617, 6.088], [0.034, 1.89, 6.134], [-3.816, 5.74, 6.134], [-7.635, 5.78, 6.036], [-5.705, 9.436, 7.326], [-5.768, 5.653, 7.438], [-1.888, 1.889, 7.512], [-2.016, 5.764, 7.685], [1.941, 1.817, 7.755], [-7.588, 11.377, 8.243], [-5.404, 7.495, 8.809], [-2.651, 7.788, 8.882], [-1.454, 3.706, 8.952], [-3.8, 4.346, 9.049], [1.333, 3.9, 8.997], [-8.962, 7.218, 9.053], [-7.365, 8.978, 9.156], [-9.451, 9.51, 11.016], [-2.169, 6.055, 11.039], [-5.165, 5.224, 11.121], [-0.91, 0.946, 11.115], [-4.282, 8.232, 11.122], [-3.01, 3.06, 11.177], [-7.282, 7.362, 11.155], [-0.053, 3.94, 11.211], [-6.461, 10.38, 11.224], [-3.872, 6.503, 12.829], [-4.746, 3.505, 12.847], [-8.172, 10.778, 12.857], [0.396, 2.228, 12.85], [-10.725, 8.229, 12.855], [1.677, 3.505, 12.863], [-2.595, 7.779, 12.839], [-9.012, 7.799, 12.862], [-3.46, 4.794, 12.857], [-7.739, 9.07, 12.869], [-1.764, 4.365, 12.863], [-0.478, 5.648, 12.863], [-6.018, 8.641, 12.865], [1.244, 5.212, 12.875], [-5.576, 6.938, 12.864], [-6.866, 5.648, 12.855], [-1.321, 2.653, 12.877], [-8.579, 6.084, 12.872], [-0.894, 0.943, 14.625], [-9.442, 9.495, 14.627], [-3.036, 3.083, 14.624], [-0.041, 3.935, 14.623], [-5.167, 5.218, 14.614], [-2.179, 6.075, 14.623], [-7.302, 7.361, 14.625], [-4.308, 8.21, 14.618], [-6.449, 10.353, 14.623], [-8.162, 10.772, 16.377], [-9.014, 7.781, 16.374], [1.24, 5.216, 16.377], [0.386, 2.226, 16.376], [-4.743, 3.508, 16.374], [-1.752, 4.362, 16.372], [-6.878, 5.645, 16.373], [-3.888, 6.5, 16.372], [-6.022, 8.637, 16.373], [-10.724, 8.211, 16.377], [-7.731, 9.066, 16.376], [-1.322, 2.655, 16.378], [1.669, 3.51, 16.377], [-3.459, 4.792, 16.375], [-0.468, 5.647, 16.375], [-5.593, 6.929, 16.375], [-2.604, 7.786, 16.374], [-8.585, 6.075, 16.375], [-0.897, 0.942, 18.134], [-9.442, 9.491, 18.136], [-3.032, 3.083, 18.132], [-0.04, 3.935, 18.133], [-5.17, 5.217, 18.133], [-2.179, 6.072, 18.133], [-7.307, 7.354, 18.133], [-4.314, 8.209, 18.132], [-6.45, 10.347, 18.132], [-8.163, 10.771, 19.894], [-9.017, 7.778, 19.893], [1.241, 5.217, 19.891], [0.385, 2.225, 19.893], [-4.744, 3.506, 19.892], [-1.751, 4.361, 19.893], [-6.882, 5.643, 19.893], [-3.889, 6.498, 19.892], [-6.027, 8.635, 19.893], [-10.725, 8.209, 19.895], [-7.734, 9.063, 19.893], [-1.321, 2.654, 19.894], [1.67, 3.51, 19.894], [-3.459, 4.791, 19.893], [-0.467, 5.645, 19.893], [-5.597, 6.927, 19.894], [-2.606, 7.783, 19.894], [-8.59, 6.072, 19.893], [-0.892, 0.94, 21.648], [-9.444, 9.49, 21.65], [-3.034, 3.085, 21.648], [-0.037, 3.935, 21.65], [-5.168, 5.214, 21.649], [-2.179, 6.073, 21.646], [-7.313, 7.355, 21.648], [-4.316, 8.203, 21.648], [-6.457, 10.348, 21.652]]}}, {"contact_face": "(0001)", "contact_strains_percent": [4.1, 0.1], "area_angstrom2": 44.4, "formula": "B40Hf25Si43", "electron_barrier_eV": 0.55, "hole_barrier_eV": 0.57, "interface_energy_J_per_m2": 2.2, "rough_electron_barriers_at_the_semiconductors_upper_and_lower_faces_from_the_field_in_its_middle_eV": [0.41, 0.69], "depth_of_the_deepest_atom_whose_bonding_differs_from_the_bulks_angstrom": 5.5, "k_mesh": [6, 4, 1], "largest_force_eV_per_angstrom": 0.064, "relaxation_settled": true, "thickest_mixed_layer_angstrom": 0.0, "contact_atoms": 65, "contact_atoms_over_3.6_angstrom_from_the_semiconductors": 55, "structure_from_the_learned_potential": {"lattice_angstrom": [[3.846, 3.846, 0.0], [-7.693, 3.846, 0.0], [1.279, -3.037, 34.332]], "species": ["B", "B", "B", "B", "B", "B", "B", "B", "B", "B", "Hf", "Hf", "Hf", "Hf", "Hf", "Si", "Si", "Si", "Si", "Si", "Si", "Si", "Si", "Si", "Si", "Si", "Si", "Si", "Si", "Si", "Si", "Si", "Si", "Si", "Si", "Si", "Si", "Si", "Si", "Si", "Si", "Si", "Si", "Si", "Si", "Si", "Si", "Si", "Si", "Si", "Si", "Si", "Si", "Si", "Si", "Si", "Si", "Si", "Hf", "Hf", "Hf", "Hf", "Hf", "B", "B", "B", "B", "B", "B", "B", "B", "B", "B", "Hf", "Hf", "Hf", "Hf", "Hf", "B", "B", "B", "B", "B", "B", "B", "B", "B", "B", "Hf", "Hf", "Hf", "Hf", "Hf", "B", "B", "B", "B", "B", "B", "B", "B", "B", "B", "Hf", "Hf", "Hf", "Hf", "Hf"], "cartesian_positions_angstrom": [[-2.912, 6.026, -12.129], [-3.689, 2.959, -12.122], [-4.179, 4.765, -12.098], [-7.264, 4.01, -12.117], [-5.981, 5.284, -12.127], [-1.873, 2.446, -12.125], [-1.129, 5.526, -12.105], [1.214, 3.227, -12.117], [-0.614, 3.722, -12.102], [2.484, 4.513, -12.094], [-5.514, 3.506, -10.469], [0.652, 5.019, -10.483], [-4.656, 6.574, -10.435], [-2.411, 4.163, -10.398], [-0.024, 1.976, -10.399], [-2.76, 5.913, -8.405], [-1.831, 2.042, -8.391], [-4.227, 2.778, -8.343], [-0.032, 0.364, -8.174], [1.123, 3.56, -8.194], [-2.203, 4.006, -7.193], [2.246, 1.384, -8.249], [-4.432, 3.848, -6.104], [4.534, 3.84, -5.977], [-0.087, 3.854, -6.137], [-3.846, 5.77, -4.76], [0.0, 1.923, -4.76], [0.0, 5.77, -4.76], [-1.923, 1.923, -3.4], [-1.923, 5.77, -3.4], [1.923, 1.923, -3.4], [-1.923, 3.846, -2.04], [-5.77, 3.846, -2.04], [1.923, 3.846, -2.04], [3.846, 3.846, -0.68], [0.0, 3.846, -0.68], [-3.846, 3.846, -0.68], [0.0, 1.923, 0.68], [0.0, 5.77, 0.68], [-3.846, 5.77, 0.68], [-1.923, 5.77, 2.04], [1.923, 1.923, 2.04], [-1.923, 1.923, 2.04], [-5.77, 3.846, 3.4], [1.923, 3.846, 3.4], [-1.923, 3.846, 3.4], [0.0, 3.846, 4.76], [-3.846, 3.846, 4.76], [0.0, 0.0, 4.76], [0.01, 5.765, 6.169], [-3.822, 5.731, 6.124], [0.068, 1.957, 6.17], [2.047, 2.517, 7.415], [-2.692, 0.808, 7.99], [-2.704, 4.793, 8.022], [-4.945, 2.861, 8.05], [-1.235, 2.852, 7.985], [0.868, 0.63, 8.18], [-4.236, 0.464, 10.199], [1.962, 1.993, 10.227], [-1.097, 1.209, 10.193], [-6.502, 2.725, 10.237], [-3.431, 3.501, 10.244], [0.166, 2.497, 11.868], [-2.911, 1.718, 11.883], [-2.411, -0.073, 11.875], [-0.602, -0.579, 11.883], [-5.226, 4.036, 11.884], [-2.144, 4.795, 11.9], [-1.635, 2.993, 11.887], [0.679, 0.699, 11.904], [-3.949, 5.3, 11.892], [-4.717, 2.226, 11.903], [1.956, 1.981, 13.607], [-6.506, 2.748, 13.613], [-4.196, 0.435, 13.609], [-1.121, 1.21, 13.608], [-3.429, 3.514, 13.611], [-5.219, 4.033, 15.331], [-2.141, 4.801, 15.331], [0.167, 2.494, 15.33], [-0.603, -0.583, 15.329], [-2.91, 1.724, 15.33], [-3.943, 5.307, 15.332], [-4.712, 2.23, 15.331], [-2.403, -0.077, 15.332], [0.674, 0.693, 15.332], [-1.634, 2.999, 15.331], [1.959, 1.978, 17.054], [-6.503, 2.748, 17.054], [-4.196, 0.44, 17.054], [-1.118, 1.208, 17.054], [-3.426, 3.517, 17.054], [-5.216, 4.034, 18.776], [-2.139, 4.803, 18.776], [0.168, 2.494, 18.776], [-0.602, -0.584, 18.776], [-2.909, 1.725, 18.776], [-3.94, 5.309, 18.776], [-4.709, 2.232, 18.776], [-2.402, -0.078, 18.777], [0.676, 0.693, 18.778], [-1.632, 3.0, 18.775], [1.96, 1.976, 20.502], [-6.501, 2.751, 20.496], [-4.194, 0.44, 20.496], [-1.12, 1.207, 20.499], [-3.421, 3.521, 20.498]]}, "structure_relaxed_in_r2scan": {"lattice_angstrom": [[3.846, 3.846, 0.0], [-7.693, 3.846, 0.0], [1.282, -3.114, 34.401]], "species": ["B", "B", "B", "B", "B", "B", "B", "B", "B", "B", "Hf", "Hf", "Hf", "Hf", "Hf", "Si", "Si", "Si", "Si", "Si", "Si", "Si", "Si", "Si", "Si", "Si", "Si", "Si", "Si", "Si", "Si", "Si", "Si", "Si", "Si", "Si", "Si", "Si", "Si", "Si", "Si", "Si", "Si", "Si", "Si", "Si", "Si", "Si", "Si", "Si", "Si", "Si", "Si", "Si", "Si", "Si", "Si", "Si", "Hf", "Hf", "Hf", "Hf", "Hf", "B", "B", "B", "B", "B", "B", "B", "B", "B", "B", "Hf", "Hf", "Hf", "Hf", "Hf", "B", "B", "B", "B", "B", "B", "B", "B", "B", "B", "Hf", "Hf", "Hf", "Hf", "Hf", "B", "B", "B", "B", "B", "B", "B", "B", "B", "B", "Hf", "Hf", "Hf", "Hf", "Hf"], "cartesian_positions_angstrom": [[-2.917, 6.076, -12.164], [-3.703, 3.004, -12.162], [-4.196, 4.811, -12.131], [-7.274, 4.049, -12.164], [-5.99, 5.326, -12.16], [-1.898, 2.491, -12.169], [-1.146, 5.572, -12.146], [1.192, 3.266, -12.164], [-0.63, 3.769, -12.159], [2.465, 4.552, -12.15], [-5.531, 3.544, -10.466], [0.637, 5.055, -10.518], [-4.667, 6.631, -10.463], [-2.415, 4.205, -10.432], [-0.064, 2.027, -10.456], [-2.791, 5.884, -8.37], [-1.81, 1.925, -8.37], [-4.275, 2.704, -8.322], [0.162, 0.467, -8.214], [1.079, 3.543, -8.219], [-2.212, 3.931, -7.168], [2.381, 1.436, -8.241], [-4.424, 3.84, -6.057], [4.557, 3.833, -5.965], [-0.093, 3.848, -6.126], [-3.846, 5.77, -4.76], [0.0, 1.923, -4.76], [0.0, 5.77, -4.76], [-1.923, 1.923, -3.4], [-1.923, 5.77, -3.4], [1.923, 1.923, -3.4], [-1.923, 3.846, -2.04], [-5.77, 3.846, -2.04], [1.923, 3.846, -2.04], [3.846, 3.846, -0.68], [0.0, 3.846, -0.68], [-3.846, 3.846, -0.68], [0.0, 1.923, 0.68], [0.0, 5.77, 0.68], [-3.846, 5.77, 0.68], [-1.923, 5.77, 2.04], [1.923, 1.923, 2.04], [-1.923, 1.923, 2.04], [-5.77, 3.846, 3.4], [1.923, 3.846, 3.4], [-1.923, 3.846, 3.4], [0.0, 3.846, 4.76], [-3.846, 3.846, 4.76], [0.0, 0.0, 4.76], [-0.02, 5.775, 6.17], [-3.866, 5.736, 6.115], [0.085, 1.972, 6.151], [2.087, 2.55, 7.508], [-2.762, 0.808, 8.0], [-2.74, 4.809, 8.009], [-5.006, 2.936, 8.017], [-1.252, 2.812, 7.974], [0.832, 0.625, 8.149], [-4.24, 0.4, 10.205], [1.957, 1.924, 10.24], [-1.102, 1.153, 10.187], [-6.514, 2.681, 10.238], [-3.432, 3.452, 10.218], [0.155, 2.444, 11.887], [-2.917, 1.667, 11.887], [-2.415, -0.118, 11.886], [-0.614, -0.626, 11.893], [-5.228, 3.983, 11.908], [-2.156, 4.748, 11.906], [-1.639, 2.945, 11.901], [0.67, 0.648, 11.909], [-3.949, 5.253, 11.903], [-4.724, 2.186, 11.908], [1.951, 1.938, 13.63], [-6.512, 2.703, 13.63], [-4.204, 0.394, 13.625], [-1.126, 1.166, 13.622], [-3.436, 3.47, 13.63], [-5.228, 3.993, 15.35], [-2.15, 4.761, 15.349], [0.157, 2.454, 15.348], [-0.613, -0.622, 15.349], [-2.92, 1.684, 15.345], [-3.949, 5.27, 15.349], [-4.718, 2.193, 15.35], [-2.41, -0.115, 15.347], [0.667, 0.655, 15.348], [-1.64, 2.963, 15.348], [1.951, 1.943, 17.073], [-6.512, 2.711, 17.072], [-4.205, 0.405, 17.073], [-1.127, 1.173, 17.073], [-3.433, 3.479, 17.072], [-5.228, 3.999, 18.794], [-2.149, 4.769, 18.793], [0.156, 2.46, 18.797], [-0.613, -0.618, 18.795], [-2.92, 1.691, 18.797], [-3.949, 5.277, 18.795], [-4.718, 2.2, 18.795], [-2.411, -0.111, 18.792], [0.666, 0.659, 18.793], [-1.64, 2.968, 18.793], [1.948, 1.944, 20.512], [-6.508, 2.715, 20.515], [-4.206, 0.41, 20.514], [-1.132, 1.175, 20.515], [-3.429, 3.486, 20.51]]}}, {"contact_face": "(11-20)", "contact_strains_percent": [4.2, 0.1], "area_angstrom2": 59.2, "formula": "B52Hf28Si64", "electron_barrier_eV": 0.33, "hole_barrier_eV": 0.79, "interface_energy_J_per_m2": 2.59, "rough_electron_barriers_at_the_semiconductors_upper_and_lower_faces_from_the_field_in_its_middle_eV": [0.42, 0.24], "depth_of_the_deepest_atom_whose_bonding_differs_from_the_bulks_angstrom": 5.5, "k_mesh": [6, 4, 1], "largest_force_eV_per_angstrom": 0.104, "relaxation_settled": true, "thickest_mixed_layer_angstrom": 0.5, "contact_atoms": 80, "contact_atoms_over_3.6_angstrom_from_the_semiconductors": 48, "structure_from_the_learned_potential": {"lattice_angstrom": [[3.846, 3.846, 0.0], [-7.693, 7.693, 0.0], [-1.908, 2.058, 35.355]], "species": ["Hf", "Hf", "Hf", "B", "B", "B", "B", "B", "B", "B", "B", "B", "B", "Hf", "Hf", "Hf", "B", "B", "B", "Hf", "B", "Hf", "B", "B", "Hf", "Si", "Si", "Si", "Si", "Si", "Si", "Si", "Si", "Si", "Si", "Si", "Si", "Si", "Si", "Si", "Si", "Si", "Si", "Si", "Si", "Si", "Si", "Si", "Si", "Si", "Si", "Si", "Si", "Si", "Si", "Si", "Si", "Si", "Si", "Si", "Si", "Si", "Si", "Si", "Si", "Si", "Si", "Si", "Si", "Si", "Si", "Si", "Si", "Si", "Si", "Si", "Si", "Si", "Si", "Si", "Si", "Si", "Si", "Si", "Si", "Si", "Si", "Si", "Hf", "Si", "Hf", "B", "B", "Hf", "Hf", "B", "B", "B", "B", "B", "B", "B", "B", "Hf", "Hf", "B", "B", "Hf", "B", "B", "B", "B", "B", "B", "Hf", "Hf", "Hf", "Hf", "Hf", "Hf", "B", "B", "B", "B", "B", "B", "Hf", "Hf", "Hf", "B", "B", "B", "B", "B", "B", "Hf", "Hf", "Hf", "B", "B", "B", "B", "B", "B"], "cartesian_positions_angstrom": [[0.737, 3.085, -15.493], [-4.391, 8.202, -15.49], [-1.832, 5.626, -15.475], [-1.826, 8.193, -15.501], [-6.954, 8.201, -15.497], [-4.385, 10.77, -15.48], [-1.834, 3.072, -15.471], [0.731, 5.64, -15.469], [-4.398, 5.624, -15.466], [-2.481, 7.532, -13.97], [-5.033, 10.113, -13.968], [-6.284, 8.868, -13.968], [-3.739, 6.276, -13.942], [2.674, 5.004, -13.914], [0.086, 7.542, -13.895], [-2.492, 10.136, -13.899], [-1.195, 3.715, -13.899], [0.073, 5.004, -13.895], [-1.941, 8.063, -12.463], [0.74, 3.09, -12.465], [-6.815, 8.319, -12.455], [-4.36, 8.204, -12.387], [-1.861, 3.047, -12.39], [0.732, 5.671, -12.368], [-1.805, 5.66, -12.337], [-4.467, 5.546, -12.066], [-4.337, 10.849, -11.852], [-0.984, 3.055, -10.549], [0.558, 1.182, -10.541], [0.118, 5.184, -10.377], [-3.842, 6.587, -10.079], [-3.773, 9.202, -9.998], [-1.846, 5.825, -9.054], [-5.672, 5.813, -8.804], [1.771, 5.805, -8.832], [-5.706, 9.49, -8.761], [-1.818, 7.68, -7.537], [-2.016, 3.927, -7.545], [1.938, 3.822, -7.532], [-5.77, 7.652, -7.355], [-0.031, -0.007, -6.093], [-0.029, 3.859, -6.185], [0.008, 7.708, -6.09], [-3.778, 7.678, -6.129], [0.0, 1.923, -4.76], [0.0, 5.77, -4.76], [-3.846, 5.77, -4.76], [-3.846, 9.616, -4.76], [-5.77, 5.77, -3.4], [1.923, 1.923, -3.4], [-1.923, 1.923, -3.4], [-1.923, 5.77, -3.4], [-5.77, 7.693, -2.04], [1.923, 3.846, -2.04], [-1.923, 3.846, -2.04], [-1.923, 7.693, -2.04], [0.0, 7.693, -0.68], [-3.846, 7.693, -0.68], [0.0, 0.0, -0.68], [0.0, 3.846, -0.68], [-3.846, 5.77, 0.68], [-3.846, 9.616, 0.68], [0.0, 1.923, 0.68], [0.0, 5.77, 0.68], [-1.923, 1.923, 2.04], [-1.923, 5.77, 2.04], [-1.923, 9.616, 2.04], [-5.77, 9.616, 2.04], [-1.923, 3.846, 3.4], [-1.923, 7.693, 3.4], [-5.77, 7.693, 3.4], [1.923, 3.846, 3.4], [0.0, 0.0, 4.76], [0.0, 3.846, 4.76], [-3.846, 3.846, 4.76], [-3.846, 7.693, 4.76], [0.07, 1.9, 6.068], [0.199, 5.754, 6.137], [-4.081, 5.793, 6.142], [-4.04, 9.637, 6.089], [2.141, 5.095, 7.438], [-2.191, 9.65, 7.416], [1.832, 2.319, 7.574], [-1.148, 5.23, 7.938], [-0.467, 3.013, 8.638], [-3.402, 5.849, 8.486], [-5.768, 7.819, 8.636], [-1.828, 7.658, 8.657], [0.762, 6.965, 8.987], [3.399, 4.226, 9.455], [1.431, 2.543, 10.512], [-1.197, 2.551, 10.596], [-3.736, 5.115, 10.538], [-3.779, 7.723, 10.544], [-1.104, 5.085, 10.6], [-1.142, 7.715, 10.571], [1.412, 5.14, 10.611], [-6.333, 7.644, 10.623], [-3.745, 10.255, 10.662], [-3.081, 5.781, 12.065], [-0.506, 3.193, 12.105], [-1.816, 7.049, 12.076], [0.78, 4.47, 12.111], [-1.823, 9.622, 12.068], [0.762, 7.049, 12.112], [-5.663, 8.34, 12.113], [-4.393, 9.62, 12.135], [-0.537, 0.654, 12.15], [-3.738, 5.132, 13.649], [-1.173, 7.697, 13.652], [-1.165, 2.565, 13.68], [-6.3, 7.688, 13.671], [1.397, 5.125, 13.688], [-3.736, 10.252, 13.686], [-3.736, 7.693, 13.648], [-1.167, 5.132, 13.658], [1.392, 2.568, 13.668], [-1.81, 9.616, 15.21], [3.318, 4.489, 15.228], [0.749, 7.06, 15.215], [-3.094, 5.772, 15.208], [-5.655, 8.331, 15.219], [-0.528, 3.207, 15.22], [-1.814, 7.053, 15.209], [-4.375, 9.611, 15.225], [0.754, 4.488, 15.225], [-3.734, 7.692, 16.763], [1.394, 2.566, 16.769], [-1.175, 5.136, 16.766], [-1.172, 7.695, 16.767], [-3.734, 10.252, 16.77], [1.394, 5.132, 16.77], [-3.738, 5.129, 16.767], [-6.299, 7.687, 16.772], [-1.172, 2.566, 16.77], [-1.813, 9.616, 18.32], [3.316, 4.49, 18.319], [0.748, 7.058, 18.32], [-3.098, 5.772, 18.323], [-5.657, 8.329, 18.325], [-0.527, 3.208, 18.313], [-1.817, 7.055, 18.324], [-4.375, 9.611, 18.314], [0.753, 4.488, 18.315]]}, "structure_relaxed_in_r2scan": {"lattice_angstrom": [[3.846, 3.846, 0.0], [-7.693, 7.693, 0.0], [-1.893, 2.044, 35.374]], "species": ["Hf", "Hf", "Hf", "B", "B", "B", "B", "B", "B", "B", "B", "B", "B", "Hf", "Hf", "Hf", "B", "B", "B", "Hf", "B", "Hf", "B", "B", "Hf", "Si", "Si", "Si", "Si", "Si", "Si", "Si", "Si", "Si", "Si", "Si", "Si", "Si", "Si", "Si", "Si", "Si", "Si", "Si", "Si", "Si", "Si", "Si", "Si", "Si", "Si", "Si", "Si", "Si", "Si", "Si", "Si", "Si", "Si", "Si", "Si", "Si", "Si", "Si", "Si", "Si", "Si", "Si", "Si", "Si", "Si", "Si", "Si", "Si", "Si", "Si", "Si", "Si", "Si", "Si", "Si", "Si", "Si", "Si", "Si", "Si", "Si", "Si", "Hf", "Si", "Hf", "B", "B", "Hf", "Hf", "B", "B", "B", "B", "B", "B", "B", "B", "Hf", "Hf", "B", "B", "Hf", "B", "B", "B", "B", "B", "B", "Hf", "Hf", "Hf", "Hf", "Hf", "Hf", "B", "B", "B", "B", "B", "B", "Hf", "Hf", "Hf", "B", "B", "B", "B", "B", "B", "Hf", "Hf", "Hf", "B", "B", "B", "B", "B", "B"], "cartesian_positions_angstrom": [[0.726, 3.088, -15.504], [-4.398, 8.2, -15.5], [-1.844, 5.64, -15.475], [-1.84, 8.198, -15.498], [-6.96, 8.206, -15.504], [-4.388, 10.782, -15.486], [-1.846, 3.084, -15.466], [0.719, 5.65, -15.457], [-4.409, 5.631, -15.468], [-2.495, 7.546, -13.965], [-5.037, 10.114, -13.97], [-6.284, 8.88, -13.982], [-3.747, 6.29, -13.937], [2.673, 5.003, -13.9], [0.062, 7.56, -13.877], [-2.488, 10.134, -13.896], [-1.203, 3.733, -13.894], [0.058, 5.016, -13.889], [-1.958, 8.073, -12.435], [0.727, 3.076, -12.47], [-6.852, 8.311, -12.474], [-4.37, 8.237, -12.404], [-1.863, 3.048, -12.394], [0.715, 5.68, -12.364], [-1.824, 5.679, -12.319], [-4.488, 5.574, -12.058], [-4.375, 10.864, -11.851], [-0.97, 3.027, -10.533], [0.536, 1.146, -10.525], [0.13, 5.149, -10.378], [-3.818, 6.602, -10.056], [-3.756, 9.1, -9.973], [-1.835, 5.808, -9.043], [-5.663, 5.786, -8.804], [1.755, 5.801, -8.814], [-5.696, 9.477, -8.779], [-1.81, 7.665, -7.529], [-2.017, 3.924, -7.528], [1.949, 3.808, -7.537], [-5.777, 7.638, -7.367], [-0.029, -0.01, -6.091], [-0.021, 3.859, -6.188], [0.008, 7.709, -6.076], [-3.783, 7.671, -6.138], [0.0, 1.923, -4.76], [0.0, 5.77, -4.76], [-3.846, 5.77, -4.76], [-3.846, 9.616, -4.76], [-5.77, 5.77, -3.4], [1.923, 1.923, -3.4], [-1.923, 1.923, -3.4], [-1.923, 5.77, -3.4], [-5.77, 7.693, -2.04], [1.923, 3.846, -2.04], [-1.923, 3.846, -2.04], [-1.923, 7.693, -2.04], [0.0, 7.693, -0.68], [-3.846, 7.693, -0.68], [0.0, 0.0, -0.68], [0.0, 3.846, -0.68], [-3.846, 5.77, 0.68], [-3.846, 9.616, 0.68], [0.0, 1.923, 0.68], [0.0, 5.77, 0.68], [-1.923, 1.923, 2.04], [-1.923, 5.77, 2.04], [-1.923, 9.616, 2.04], [-5.77, 9.616, 2.04], [-1.923, 3.846, 3.4], [-1.923, 7.693, 3.4], [-5.77, 7.693, 3.4], [1.923, 3.846, 3.4], [0.0, 0.0, 4.76], [0.0, 3.846, 4.76], [-3.846, 3.846, 4.76], [-3.846, 7.693, 4.76], [0.034, 1.904, 6.061], [0.166, 5.777, 6.128], [-4.108, 5.789, 6.139], [-4.064, 9.647, 6.089], [2.115, 5.034, 7.408], [-2.215, 9.675, 7.408], [1.804, 2.352, 7.545], [-1.154, 5.137, 7.912], [-0.473, 2.944, 8.616], [-3.358, 5.82, 8.468], [-5.714, 7.844, 8.61], [-1.781, 7.652, 8.621], [0.755, 6.907, 8.949], [3.431, 4.124, 9.42], [1.46, 2.49, 10.475], [-1.209, 2.565, 10.592], [-3.737, 5.098, 10.537], [-3.759, 7.69, 10.535], [-1.12, 5.092, 10.581], [-1.135, 7.702, 10.566], [1.415, 5.136, 10.595], [-6.318, 7.608, 10.616], [-3.733, 10.224, 10.653], [-3.076, 5.773, 12.066], [-0.497, 3.188, 12.091], [-1.801, 7.033, 12.08], [0.781, 4.459, 12.102], [-1.803, 9.593, 12.062], [0.764, 7.042, 12.103], [-5.651, 8.326, 12.11], [-4.39, 9.602, 12.132], [-0.531, 0.638, 12.128], [-3.726, 5.117, 13.647], [-1.166, 7.685, 13.651], [-1.159, 2.554, 13.665], [-6.294, 7.677, 13.666], [1.398, 5.119, 13.675], [-3.733, 10.242, 13.679], [-3.727, 7.678, 13.649], [-1.156, 5.121, 13.666], [1.4, 2.555, 13.675], [-1.8, 9.604, 15.219], [3.324, 4.476, 15.226], [0.755, 7.05, 15.219], [-3.089, 5.764, 15.213], [-5.651, 8.32, 15.22], [-0.521, 3.198, 15.219], [-1.805, 7.045, 15.211], [-4.369, 9.606, 15.224], [0.763, 4.479, 15.222], [-3.731, 7.682, 16.771], [1.398, 2.556, 16.776], [-1.165, 5.125, 16.781], [-1.17, 7.691, 16.779], [-3.731, 10.243, 16.779], [1.399, 5.123, 16.774], [-3.732, 5.126, 16.777], [-6.289, 7.68, 16.779], [-1.162, 2.56, 16.772], [-1.812, 9.611, 18.337], [3.324, 4.478, 18.334], [0.758, 7.048, 18.341], [-3.092, 5.766, 18.341], [-5.653, 8.323, 18.334], [-0.522, 3.202, 18.325], [-1.814, 7.052, 18.343], [-4.368, 9.605, 18.327], [0.766, 4.478, 18.326]]}}], "notes_on_the_results": {"notes": ["the chemical potentials given are in the middle of the range that the two crystals allow; the search could add or remove atoms at those, as if from a reservoir, and the interface energy includes what that gained; had the two crystals been their only source, with pure elements left over, the same cells would give about 3.6 J/m², or less if those elements reacted in turn"]}, "run_times": ["structure search with the learned potential PET-MAD, 3 runs (108 to 191 atoms): 657 to 1,002 s each on 16 vCPUs (AMD EPYC).", "r²SCAN relaxation in our DFT code, 3 runs (108 to 191 atoms): 391 to 2,222 s each on 16 vCPUs (AMD EPYC, Intel Xeon).", "r²SCAN single point in our DFT code (191 atoms): 964 s on 16 vCPUs (AMD EPYC).", "r²SCAN single point in our DFT code, 2 runs (108 to 144 atoms): 230 to 315 s each on 16 vCPUs (Intel Xeon)."]}